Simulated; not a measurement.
{"formula": "Ca6ZrO8", "space_group": "Fm-3m", "property": "large polarons", "method": {"name": "r²SCAN, by Fröhlich's model and Feynman's solution of it, from the band masses, the Born charges and the vibrations at Γ", "program": "dft", "known_error": "In our tests on six simple semiconductors and halides, the electrons' coupling lay within 20% of the value that follows from measurements in five (listed by Devreese, arXiv:cond-mat/0004497) and was half of it in CuCl (whose measured phonon we took from memory), and holes, edges of d or f bands and compounds of Pb, Bi or Po weren't tested."}, "notes": ["Masses are in electron masses, at the polar phonons' energy from each band edge, and α is the Fröhlich coupling. The model leaves out short-range forces, which can trap a carrier whatever its α.", "The remaining notes are on the crystal's structure and ground state.", "The gap in r²SCAN is typically 20 to 30% too narrow, by our tests."], "caution": "Some of these results are doubtful; see the notes after them.", "structure": {"cell": {"a": 9.542}, "sites": [["Ca", "24d", 0, 0.25, 0.25], ["Zr", "4a", 0, 0, 0], ["O", "8c", 0.25, 0.25, 0.25], ["O", "24e", 0.2214, 0, 0]], "relaxed_in": "r²SCAN", "starting_structure": "a calculated one, made by putting other elements into a structure from the Materials Project or the Crystallography Open Database and relaxing it with the learned potential PET-OMat"}, "values": {"electron_frohlich_coupling": 2.64, "electron_polaron_binding_meV": 195, "electron_polaron_mass_m_e": 1.4, "hole_frohlich_coupling": 5.84, "hole_polaron_binding_meV": null, "hole_polaron_mass_m_e": null, "mean_longitudinal_polar_phonon_meV": 71}, "ground_state": {"method": "r²SCAN", "program": "dft", "energy_above_hull_meV_per_atom": 16, "magnetic_order": "none"}, "notes_on_the_results": {"notes": ["ε∞ is 3.42 and ε₀ is 12.8, and 1/ε∞ − 1/ε₀, as a mean over directions, is 0.214. The longitudinal polar modes that screen most lie at about 74 meV.", "Electrons, at Γ: the conductivity mass is 0.80, and α uses ⟨√m⟩² = 0.79, over 3 bands. Summed over the polar modes, α is 2.64, and with a mean phonon of 71 meV the length √(ħ/2mω) is 8.2 Å. The polaron is bound by 195 meV, and its mass is 1.4. The bands' mixing, which is left out, would make the polaron heavier.", "Holes, at Γ: the conductivity mass is 4.0, and α uses ⟨√m⟩² = 3.9, over 3 bands. Summed over the polar modes, α is 5.84, and with a mean phonon of 71 meV the length √(ħ/2mω) is 3.7 Å. The polaron is bound by 464 meV, and its mass is 32. The bands' mixing, which is left out, would make the polaron heavier. By direction and band, the masses run from about 0.61 to 15 or more, so one mass stands for them only roughly. The polaron's binding and mass count as no value, since so strongly coupled a carrier may well trap itself and hop, which a large polaron's model doesn't describe."]}, "run_times": {"this_property": ["r²SCAN DFPT Γ-point phonons, permittivity and Born charges with their ground state (15 atoms, 4×4×4 k-mesh, 4×4×4 k-mesh for the density and further k-points of its own for the field's response): 22 s on 16 vCPUs (AMD EPYC).", "r²SCAN single point with band energies (15 atoms, 4×4×4 k-mesh, bands at 49 k-points): 17 s on 4 vCPUs (AMD EPYC).", "Together these used 7.0 vCPU-minutes."]}}